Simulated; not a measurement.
{"step": "Rh(acac)(cod)* → Rh(acac)* + cod*", "covered_by": "O*, 14 in the cell, or 7.9 a nm²", "abbreviations": {"acac": "acetylacetonate, C5H7O2", "cod": "1,5-cyclooctadiene, C8H12"}, "face": "Rh(211)", "about": "Part of a network of reactions for the thermal atomic layer deposition of Rh on itself. The slab was cut from the crystal at rev-vdW-DF2's lattice (a = 3.811 Å), and is 8.4 Å thick, with its lowest 50% of atoms held. It has (111) terraces three atoms wide, between (100) steps. In rev-vdW-DF2's tests of this slab with Cl, CO and an adatom, a finer k-mesh than the energies' moved an energy of adsorption by up to 0.02 eV (1.3%), a wider cell (where the site was the same) by 0.006 eV (0.4%), and more held layers by 0.03 eV (1.7%), where the percentages are of those energies' mean size. The clean slab has no moment in rev-vdW-DF2, but r²SCAN+rVV10 has a magnetic state that is 2 meV an atom lower, which isn't used.", "method": "Plane-wave PAW DFT in our DFT code. rev-vdW-DF2 made the structures and vibrations, from starts that learned potentials proposed, and r²SCAN+rVV10, optB88-vdW and RPBE are single points on those structures. optB88-vdW is close kin to rev-vdW-DF2, so their agreement shows little. RPBE has no dispersion, so it binds large fragments too weakly, to the slab and to each other. A star marks what is adsorbed. Energies are electronic, with no zero-point energy unless they say so. PET-MAD ran with D3 dispersion. The slab is Rh120, with its lowest 60 atoms held, in a cell of 1.78 nm² by 27.5 Å, with a dipole correction. Its k-mesh is 2×2 shifted for structures and 2×2 shifted for energies, which are extrapolated from a Gaussian smearing of 0.2 eV. Each energy had a search for lower electronic states. rev-vdW-DF2's also tested for a magnet, and the other methods have spin only where it found one. In a bond or a structure the slab's atoms are marked (s) and the layer's (l), and z is from the slab's highest atom under the layer alone. Atoms count as bonded within 1.22 times the sum of their covalent radii plus 0.1 Å, and hollows of different stacking aren't told apart. Wavenumbers are with the slab held still, so by the reduced mass the stretch of a bond to one of its atoms is too low, by up to about half where that atom is much the lighter. The layer is held still too, so the stretch of a heavy atom's bond to one of its light atoms can be several times too low. The layer's copies are spectators, and whatever the equation names is added to them. Every structure has that same count, which stay whole on the slab but are arranged anew, and its energy is taken against the layer alone, as its own search arranged it, which needn't be the lowest way. What is added can squeeze the spectators into the rest of a small cell, which can cost more than on a wide face at this coverage. Only a metal atom that is added, bare or in a complex, may bond to spectators, and not if one of its ligands is their like. Any other bond to one counts as another species, and so as another step. Whether such a layer would form, or last at a process's temperature, isn't tested here. Each reactant and product is at its lowest found, in a cell of its own with the whole layer. But Rh(acac)(cod)* was sought by landing the free molecule, so a lower form may lie behind a barrier. A path may pass through such a form, and the values still count from the given one.", "the_layer_alone_in_rev-vdW-DF2": {"copies_by_their_bonds": {"O to 3 Rh": 13, "O to 2 Rh": 1}}, "search": "The learned potential PET-MAD began 64 scans, tried tops in 128 further arrangements of the spectators, and refined the lowest. A further search put DFT's top on the clean face among the spectators. DFT tried only the lowest few paths, and a lower one may exist. Moves between sites, of the spectators too, are taken to be faster than the step.", "known_errors": ["Against 15 barriers of small molecules on Ru, Rh, Ir and NiAl, derived from measurements (three are those of functionals that match molecular beams, one of them RPBE), the mean absolute error was 0.41 eV (46% of the mean size) in rev-vdW-DF2, 0.50 (55%) in r²SCAN+rVV10, 0.35 (39%) in optB88-vdW and 0.16 (18%) in RPBE. On average rev-vdW-DF2 put the 7 from the gas 0.56 eV (77%) too low, the 5 splittings on the surface 0.29 eV (31%) too low and the 3 recombinations 0.28 eV (22%) too high. In rev-vdW-DF2, 29 differences between them of over 0.2 eV (0.87 on average) were 58% off, and 86% had the right sign. So rev-vdW-DF2 missed our pass mark (0.2 eV and 25%, with differences under 50% off and 85% right in sign). RPBE met it. Trends between faces are barely tested. No measured case had a halogen, a precursor or a large ligand, or was on Mo or a silicide.", "In all 26 whole reactions that were checked against tabulated enthalpies (of metal halides, carbonyls and RuO₄), all four methods put the way from the gaseous precursor to the film too far uphill, by a mean 1.6 to 1.9 eV a molecule (47% to 57% of the mean size). Their spread doesn't show this error, and how it's shared among the steps is unknown.", "That check is of clean faces. Among spectators only two values were checked, water's binding among O on Ru and CO's barrier to burning among O on Rh (with 0.44 of a layer, against the measured 0.5), and the mean absolute error was 0.18 eV (20% of the mean size) in rev-vdW-DF2, 0.33 (37%) in r²SCAN+rVV10, 0.18 (21%) in optB88-vdW and 0.27 (30%) in RPBE. These are too few for a pass.", "A lower arrangement may exist. A fragment that is no step's reactant has seldom had such a start.", "Of 161 random states and tops on covered faces, a search twice as long from another seed found one lower by over 0.1 eV for 29 (18%), by 1.12 eV at most, and only a higher one for 25. It found one for 1 of the 2 that had none.", "In 14 random cases with no spin in the narrower cells, VASP's r²SCAN+rVV10 gave the saddles' heights over their two ends within 0.008 eV of this program's on average (1.0% of their mean size), and 0.04 eV at worst."], "outcome": "The top is a saddle that was converged on DFT's forces, with a negative curvature along its mode. DFT relaxations from its two sides gave the structures before and after it. Those could stop at 0.05 eV/Å, so either may be a shelf and no true minimum. It's the highest point of a path of several stages, not all of which DFT followed. The reactants are still whole on both sides of this saddle, so it only changes how they're bound. A further search went on from there towards the products, and its top lies 0.40 eV lower in rev-vdW-DF2, though that is no converged saddle.", "top_above_the_reactants_eV": {"covered": {"rev-vdW-DF2": 1.37, "r²SCAN+rVV10": 1.45, "optB88-vdW": 1.29, "RPBE": 1.46, "range": "0.17 eV, 12% of their mean size (0.16 eV without RPBE)"}, "clean": {"rev-vdW-DF2": 0.58, "r²SCAN+rVV10": 0.65, "optB88-vdW": 0.45, "RPBE": 0.35}}, "top_above_the_free_molecule_eV": {"covered": {"rev-vdW-DF2": -0.28, "r²SCAN+rVV10": -0.63, "optB88-vdW": -0.72, "RPBE": 1.89, "range": "2.61 eV, 297% of their mean size (0.44 eV without RPBE)", "signs": "differ, but only by RPBE's"}, "clean": {"rev-vdW-DF2": -2.93, "r²SCAN+rVV10": -3.6, "optB88-vdW": -3.0, "RPBE": 0.19}}, "rise_of_the_top_from_the_clean_face_eV": {"rev-vdW-DF2": 2.65, "r²SCAN+rVV10": 2.97, "optB88-vdW": 2.28, "RPBE": 1.69, "range": "1.28 eV, 53% of their mean size (0.69 eV without RPBE)", "signs": "agree"}, "rates": {"about": "By transition-state theory, at kT/h over the highest in free energy of the top and the two sides, with no tunnelling, diffusion or count of equivalent paths. Where two fragments meet, a constant is per site, and is to be multiplied by both coverages. The adsorbate's atoms vibrate harmonically on a rigid slab, with imaginary modes and those under 50 cm⁻¹ raised to that, which understates the entropy of what is loosely bound. They leave out the layer's own vibrations and the entropy of its arrangements. The products apart have no energy here, so no rise to them is counted.", "°C": [200, 300, 400], "forward": {"rev-vdW-DF2_zero_point_change_to_the_top_eV": -0.06, "rev-vdW-DF2_prefactor_over_the_top_at_300_°C_per_s": "5.5e+13", "log10_rate_constant_per_s": {"rev-vdW-DF2": [-0.3, 2.2, 4.0], "r²SCAN+rVV10": [-1.2, 1.5, 3.4], "optB88-vdW": [0.6, 3.0, 4.6], "RPBE": [-1.2, 1.5, 3.3], "range": [1.8, 1.5, 1.3], "range_without_RPBE": [1.8, 1.5, 1.2]}}, "from_the_gas": {"about": "Of an ideal gas that is trapped at every collision, and then either leaves or takes this step, on 15 sites a nm². It assumes a free way to where the path begins, which may be a ready hole in the layer, so the real chance may be orders of magnitude lower.", "collisions_per_site_and_s_at_10_Pa": [4600.0, 4200.0, 3800.0], "log10_chance_per_collision_if_the_way_in_is_free": {"rev-vdW-DF2": [-3.0, -3.3, -3.5], "r²SCAN+rVV10": [-0.1, -0.4, -0.9], "optB88-vdW": [0.0, -0.1, -0.4], "RPBE": [-26.0, -22.4, -19.7], "range": [26.0, 22.3, 19.3], "range_without_RPBE": [3.0, 3.2, 3.1]}}}, "in_rev-vdW-DF2": {"apart": {"Rh(acac)(cod)*": "C to 1 Rh"}, "along_the_path": {"before": {"eV_against_the_top_on_the_structures_mesh": -1.29, "parting_Rh1–C18_Å": 2.12, "bonded": "C to 1 Rh; Rh to a spectator's O"}, "top": {"eV_against_the_top_on_the_structures_mesh": 0.0, "parting_Rh1–C18_Å": 2.14, "bonded": "Rh to 1 Rh; C to 1 Rh; Rh to a spectator's O"}, "after": {"eV_against_the_top_on_the_structures_mesh": -0.88, "parting_Rh1–C18_Å": 2.35, "bonded": "Rh to 1 Rh; C to 1 Rh; Rh to a spectator's O (×2)"}}, "at_the_top": {"bonds_to_the_slab_Å": {"Rh1–Rh(s)": [3.03], "C8–Rh(s)": [2.25]}, "own_bonds_Å": {"C2–C6": 1.5, "Rh1–O7": 2.17, "C6–O7": 1.25, "C6–C8": 1.46, "C8–C10": 1.45, "C10–C11": 1.5, "Rh1–O15": 2.0, "C10–O15": 1.27, "Rh1–C16": 2.15, "Rh1–C18": 2.14, "C16–C18": 1.43, "C18–C20": 1.52, "C20–C23": 1.54, "C23–C26": 1.5, "C26–C28": 1.34, "C28–C30": 1.5, "C16–C33": 1.5, "C30–C33": 1.54}, "bader_charge_e": 0.76, "bader_charges_e": {"Rh1": 0.9, "C2": 0.01, "C6": 0.88, "O7": -1.09, "C8": -0.12, "C10": 0.78, "C11": 0.03, "O15": -1.04, "C16": -0.08, "C18": -0.07, "C20": 0.06, "C23": 0.05, "C26": -0.05, "C28": -0.03, "C30": 0.05, "C33": 0.04}, "work_function_eV": {"the_layer_alone": 5.82, "with_it": 4.64}, "wavenumbers_cm-1": "42i 33 39 43 62 69 72 82 97 99 128 131 156 163 166 184 203 220 250 253 266 289 309 322 361 399 412 431 473 528 537 581 616 636 664 675 709 746 807 822 834 839 874 876 908 917 959 974 982 985 992 998 999 1003 1011 1053 1094 1143 1164 1175 1196 1207 1218 1240 1263 1290 1307 1333 1338 1340 1350 1369 1374 1387 1396 1400 1405 1418 1419 1426 1428 1446 1461 1465 1547 1649 2900 2906 2925 2936 2942 2945 2949 2953 2976 2997 3005 3006 3010 3011 3033 3037 3037 3056 3057", "to_the_nearest_spectators_Å": ["Rh1–O(l) 1.93", "H34–O(l) 2.40", "H35–O(l) 2.41"], "structure_Å": "Rh1 0.00 0.00 2.66; C2 -3.86 2.05 3.41; H3 -4.43 1.12 3.40; H4 -4.29 2.77 2.70; H5 -3.93 2.50 4.42; C6 -2.42 1.77 3.09; O7 -1.96 0.63 3.33; C8 -1.63 2.85 2.52; H9 -2.11 3.84 2.57; C10 -0.19 2.91 2.72; C11 0.51 4.23 2.73; H12 0.79 4.47 3.77; H13 -0.12 5.04 2.33; H14 1.43 4.17 2.14; O15 0.56 1.90 2.95; C16 2.02 -0.66 2.93; H17 2.61 0.13 2.45; C18 1.46 -0.31 4.19; H19 1.67 0.72 4.50; C20 1.12 -1.21 5.37; H21 1.10 -0.57 6.27; H22 1.94 -1.92 5.54; C23 -0.22 -1.94 5.31; H24 -0.34 -2.53 6.24; H25 -1.03 -1.19 5.34; C26 -0.48 -2.84 4.13; H27 -1.54 -3.07 3.97; C28 0.39 -3.40 3.28; H29 -0.04 -4.02 2.49; C30 1.89 -3.27 3.22; H31 2.29 -4.15 2.69; H32 2.33 -3.30 4.23; C33 2.42 -2.04 2.46; H34 2.17 -2.13 1.39; H35 3.53 -2.08 2.49; Rh(s) -1.20 -0.14 -0.12; Rh(s) -1.82 2.43 0.33; O(l) -0.39 -1.29 1.28; O(l) 1.29 -4.01 0.18; O(l) 5.05 -2.44 0.66"}}, "notes": ["Rh(acac)(cod)* is bound differently on the clean face (Rh to 5 Rh; C to 1 Rh (×4); O to 1 Rh (×2); H to 1 Rh), so the two faces' values are of unlike states.", "The two faces' tops are bound in unlike ways, so their difference includes a change of path.", "In RPBE the reactant lies above the free molecule at this structure, so barriers and rates from that state mean little there."], "doubts": ["The barrier to getting through the layer from the gas has no estimate here, and may be what limits this step.", "Some of these results are doubtful; see the notes after them."], "notes_on_the_results": {"doubts": ["Rh(acac)(cod)*, with the layer, moves an atom of the slab by about 0.78 Å, so it doesn't simply lie on the face as that was cut.", "The top, with the layer, moves an atom of the slab by about 0.76 Å, so it doesn't simply lie on the face as that was cut."]}, "run_times": ["a search for a fragment's layers with the learned potential PET-MAD (160 atoms): 5,590 s on 16 vCPUs (Intel Xeon).", "anneals by molecular dynamics, and relaxations with a learned potential, and not DFT (134 atoms): 45 s on one shared H100.", "relaxations with a learned potential, and not DFT (134 atoms): 1 s on one shared H100.", "rev-vdW-DF2 relaxation of a slab in our DFT code, 4 runs (134 atoms): 206 to 1,100 s each on 16 vCPUs (AMD EPYC, Intel Xeon).", "rev-vdW-DF2 single point on a slab in our DFT code, with a search for lower electronic states, 4 runs (134 to 169 atoms): 84 to 1,365 s each on 16 vCPUs (AMD EPYC).", "a search for a fragment's poses with the learned potential PET-MAD (155 atoms): 2,779 s on 16 vCPUs (AMD EPYC).", "a search for a step's saddles with the learned potential PET-MAD, 4 runs (155 to 169 atoms): 1,039 to 12,245 s each on 16 vCPUs (AMD EPYC, Intel Xeon).", "a search for a fragment's poses among spectators with the learned potential PET-MAD (169 atoms): 3,794 s on 16 vCPUs (Intel Xeon).", "rev-vdW-DF2 search for a saddle and its ends in our DFT code, with the learned potential PET-MAD choosing the steps, 2 runs (169 atoms): 3,302 to 5,063 s each on 16 vCPUs (AMD EPYC).", "r²SCAN+rVV10 single point on a slab in our DFT code, with a search for lower electronic states, 2 runs (134 to 169 atoms): 425 to 945 s each on 16 vCPUs (AMD EPYC, Intel Xeon).", "optB88-vdW single point on a slab in our DFT code, with a search for lower electronic states, 2 runs (134 to 169 atoms): 98 to 110 s each on 16 vCPUs (AMD EPYC).", "RPBE single point on a slab in our DFT code, with a search for lower electronic states, 2 runs (134 to 169 atoms): 69 to 152 s each on 16 vCPUs (AMD EPYC, Intel Xeon).", "rev-vdW-DF2 force constants of an adsorbate by finite differences in our DFT code, 6 runs (169 atoms): 1,993 to 3,466 s each on 16 vCPUs (AMD EPYC, Intel Xeon)."]}